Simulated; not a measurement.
{"formula": "TaMnRuRh", "space_group": "F-43m", "property": "surface energy and work function", "of": {"face": "(1 1 1)", "terminations": ["half a plane of Rh, with Mn at 0.90 Å beneath it as cut", "half a plane of Rh, with Ta at 0.89 Å beneath it as cut"]}, "method": {"name": "r²SCAN on a slab", "program": "dft", "known_error": "In our r²SCAN tests on four faces of Fe and Ni, work functions were 0.25 to 1.0 eV too low, and Fe's mean surface energy matched measurement; other magnets' are untested."}, "notes": ["The slab was started in the crystal's magnetic order, and no other was tried at the face.", "The surface stress is rough: in our test on one face of a metal, it went from 0.8 to 1.9 N/m with the mesh and the thickness.", "The moments are sizes, for each element's outermost atoms, however deep those lie. Each is within a sphere whose radius is about 0.4 of its atom's shortest bond, so a change in that bond at the face changes the value by that alone.", "The cut leaves half of one plane on each side, and a face that ends in a whole plane can have very different values.", "The cut breaks 18.0 Ru–Rh (3.10 Å), 18.0 Ta–Mn (3.10 Å), 12.0 Mn–Rh (2.68 Å), 12.0 Ta–Rh (2.68 Å), 6.0 Mn–Ru (2.68 Å) and 6.0 Ta–Ru (2.68 Å) bonds per nm², for the two new faces together.", "The slab's two sides differ, so its energy and stress are their means, and any pair of numbers is in the order of the terminations.", "The slab is bare and stoichiometric. A learned potential (PET-OMat) chose its cut and starting positions, from which r²SCAN relaxed it, with its middle held. A reconstruction may have been missed, and no other thickness was tried.", "The values leave out spin–orbit coupling.", "The remaining notes are on the crystal's structure and ground state.", "r²SCAN can give a metal moments that are too large, or that the real one lacks, and can choose the wrong order."], "structure": {"cell": {"a": 6.198}, "sites": [["Ta", "4a", 0, 0, 0], ["Mn", "4b", 0.5, 0.5, 0.5], ["Ru", "4c", 0.25, 0.25, 0.25], ["Rh", "4d", 0.75, 0.75, 0.75]], "relaxed_in": "r²SCAN", "starting_structure": "a calculated one from the Alexandria database", "slab": {"atoms": 24, "thickness_A": 10.7, "surface_cell": {"a": 4.38, "b": 7.59, "gamma": 90.0}}}, "values": {"mean_surface_energy_J_per_m2": 2.86, "work_function_eV": [4.19, 4.0], "mean_tensile_surface_stress_averaged_over_directions_N_per_m": 2.6, "outer_atoms_move_out_from_slab_middle_A": [{"Rh": -0.28}, {"Rh": -0.24}], "moment_within_spheres_of_topmost_atoms_μB": [{"Rh": 0.38, "Mn": 4.17, "Ru": 0.36}, {"Rh": 0.1, "Mn": 3.8, "Ru": 0.38}], "their_moment_within_spheres_in_the_crystal_μB": [{"Rh": 0.46, "Mn": 3.97, "Ru": 0.47}, {"Rh": 0.46, "Mn": 3.97, "Ru": 0.47}]}, "ground_state": {"method": "r²SCAN", "program": "dft", "energy_above_hull_meV_per_atom": 0, "magnetic_order": "ferromagnetic"}, "notes_on_the_results": {"notes": ["Another cut of this face gives 2.75 J/m², as the mean of its two sides."]}, "run_times": {"this_property": ["The learned potential PET-OMat, first guess at the structure, which DFT may not use (4 atoms): 7 s on 4 vCPUs (AMD EPYC).", "The learned potential PET-OMat, screening and relaxations of candidate slabs, 3 runs (at most 96 atoms): from 29 s (1 face) to 57 s (8 faces) on 16 vCPUs (AMD EPYC), summing to 1.9 min.", "r²SCAN relaxation in a fixed cell, 5 runs (spin-polarised, cell with vacuum, 5 steps): from 15 s (12 atoms, 81 k-points) to 1.8 min (32 atoms, 36 k-points) on 16 vCPUs, summing to 4.3 min.", "r²SCAN single point, 7 runs (spin-polarised): from 30 s (8 atoms, 1,701 k-points) to 4.2 min (32 atoms, 81 k-points, cell with vacuum) on 16 vCPUs, summing to 12 min.", "r²SCAN single point, 3 runs (4 atoms, spin-polarised): from 56 s (3,211 k-points) to 4.3 min (3,510 k-points) on 4 vCPUs, summing to 7.6 min.", "Together these used 5.4 vCPU-hours.", "These runs were for 5 cuts of its faces together."]}}